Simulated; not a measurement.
{"material": "amorphous As₃₉Ge₂₆S₃₅", "family": "infrared chalcogenide glasses", "design": {"base": "As", "second": "S", "second_percent": 35, "third": "Ge", "third_percent": 26, "fourth": null, "fourth_percent": 0}, "nominal_atomic_percent": {"As": 39.0, "Ge": 26.0, "S": 35.0}, "method": "One cell of this glass, which learned potentials quenched from the melt and DFT then relaxed. One cell's values scatter about the glass's. The melts were cooled under a load, which was chosen to bring six trial glasses near their measured densities. So fast a quench leaves more disorder than a real glass has, and the composition may really crystallise or unmix. VASP then calculated the cells in r²SCAN+rVV10 at one k-point, without spin. A cell counts as relaxed if no force is over 0.15 eV/Å. A learned potential proposes how the ions follow a strain or a field, and directions in which it slides are pinned. That can leave one cell's modulus a fifth too high. The moduli are Voigt's averages, an upper bound. Neighbours are counted within 0.4 Å of the sum of their covalent radii but not across four-membered rings, and their means are over the atoms. The mean bond length averages each kind of bond's median. The formation energy is from the elements' crystals and molecules, whose runs had their own cutoff and k-meshes, with no correction. The electrons' responses are plain r²SCAN's. The spectrum is of independent electrons on a finer mesh, with the empty bands raised by HSE06's shift. Tauc's line is fitted where α is 100,000 to 400,000 per cm. The index is at 1550 nm, from that spectrum alone. The index leaves out the defects' absorption, below the Tauc gap or under 0.25 eV in r²SCAN. A nearly gapless cell's index can be a fifth from the others'.", "check_against_measurements": {"summary": "Against measurements on chalcogenide films and glasses, this method's mean error, and its root-mean-square error in a change, were: density 3% low and 4% (32 cases, and 1 with no value); Young's modulus 14% low and 20% (32 cases); index 7% high and 11% (18 cases); dielectric constant κ 4% high and 24% (8 cases, and 2 with no value); Tauc gap 22% low and 29% (27 cases). Over amorphous materials of all sorts, they were 1% high and 2% for 50 bond lengths, and 1% high and 13% for 53 coordination numbers. Between like materials the Tauc gap did no better than predicting no change. There were too few cases to judge dielectric constant κ. No formation energy or thermal conductivity was compared.", "properties": {"density": {"bar": "met", "least_change_taken_as_resolved": "10%"}, "Young's modulus": {"bar": "missed, with an error in a change of 20%, against a bar of 13% and 44% for predicting no change", "least_change_taken_as_resolved": "22%"}, "refractive index": {"bar": "missed, with an error in a change of 11%, against a bar of 3.5% and 22% for predicting no change", "least_change_taken_as_resolved": "13%"}, "mean bond length": {"bar": "missed, with an error in a change of 2.7% among films, against a bar of 2% and 22% for predicting no change", "least_change_taken_as_resolved": "4%"}, "mean coordination number": {"bar": "missed, with an error in a change of 13% (15% among films), against a bar of 10% and 69% for predicting no change", "least_change_taken_as_resolved": "17%"}}, "failed": {"Tauc gap, between like materials": "an error in a change of 29%, against a bar of 9% and 24% for predicting no change"}}, "atoms_in_the_cell": {"As": 40, "Ge": 27, "S": 36}, "density_g_per_cm3": 3.888, "youngs_modulus_gpa": 28.409, "mean_coordination": 2.913, "mean_bond_length_angstrom": 2.375, "formation_energy_ev_per_atom": -0.077, "bulk_modulus_gpa": 20.912, "shear_modulus_gpa": 11.153, "failures": [], "structure_from_the_learned_potential": {"cubic_cell_side_angstrom": 13.726, "positions_angstrom": {"As": [[0.989, 12.794, 3.419], [7.962, 7.64, 0.814], [5.486, 2.262, 4.243], [5.265, 3.954, 8.007], [10.011, 6.099, 8.843], [5.238, 11.702, 4.052], [7.347, 9.413, 2.54], [5.615, 0.639, 6.099], [9.444, 5.037, 12.402], [12.532, 5.294, 3.422], [13.708, 5.297, 7.31], [9.383, 3.99, 10.105], [7.376, 7.885, 10.869], [2.875, 3.968, 8.607], [0.007, 8.457, 8.798], [10.109, 5.566, 5.963], [4.137, 12.561, 9.957], [5.792, 1.591, 8.326], [3.616, 13.159, 5.267], [1.989, 1.916, 7.509], [11.845, 9.955, 9.577], [0.563, 12.192, 10.001], [8.972, 7.519, 4.898], [2.545, 11.0, 10.974], [12.808, 13.146, 1.852], [12.35, 6.532, 5.666], [9.489, 10.647, 6.329], [5.251, 12.95, 1.938], [7.209, 12.598, 5.389], [10.605, 9.335, 4.523], [11.628, 8.52, 11.618], [3.343, 1.345, 3.519], [10.566, 3.905, 4.114], [6.324, 6.226, 4.809], [13.491, 7.052, 10.847], [10.034, 8.993, 8.106], [8.435, 11.95, 10.487], [0.939, 12.454, 7.501], [11.779, 3.334, 10.3], [11.777, 4.269, 12.59]], "Ge": [[5.017, 5.111, 13.192], [0.491, 0.756, 0.295], [6.887, 0.863, 2.67], [11.133, 2.066, 0.029], [9.733, 7.07, 11.066], [11.413, 1.365, 7.096], [3.447, 3.103, 10.859], [3.048, 0.648, 11.264], [9.364, 6.666, 2.615], [2.306, 9.574, 8.983], [12.318, 5.522, 9.322], [1.971, 4.002, 0.345], [2.787, 7.485, 0.682], [3.053, 11.121, 7.177], [11.341, 12.167, 6.677], [4.645, 6.003, 2.777], [6.111, 12.118, 11.394], [0.672, 10.177, 1.392], [4.967, 4.373, 5.613], [8.076, 0.563, 13.3], [13.44, 2.877, 6.954], [8.251, 1.481, 8.99], [0.677, 10.641, 4.591], [5.441, 8.023, 8.05], [8.065, 9.753, 9.458], [6.853, 11.326, 0.965], [2.187, 2.72, 5.182]], "S": [[9.359, 2.234, 7.048], [4.056, 8.256, 2.306], [6.085, 0.434, 12.336], [2.492, 9.758, 5.39], [8.046, 12.887, 8.5], [11.5, 6.77, 2.029], [2.583, 0.162, 13.418], [8.781, 12.304, 0.322], [1.399, 8.951, 13.457], [13.237, 10.8, 6.649], [5.515, 4.05, 11.308], [12.766, 11.359, 0.487], [3.88, 6.896, 12.561], [11.654, 0.062, 5.217], [9.529, 10.081, 2.659], [0.617, 2.681, 1.48], [13.665, 9.067, 3.18], [11.511, 13.371, 8.564], [5.751, 10.482, 12.922], [3.563, 7.686, 9.216], [0.003, 2.686, 4.714], [2.858, 4.856, 5.01], [6.565, 5.799, 1.063], [1.09, 0.651, 10.166], [8.939, 4.478, 2.725], [6.982, 6.686, 8.974], [1.641, 4.042, 11.869], [1.41, 5.878, 1.398], [6.258, 10.104, 8.139], [8.469, 0.041, 3.958], [4.11, 3.465, 0.704], [12.726, 0.93, 12.451], [7.746, 2.148, 1.124], [4.963, 7.666, 5.873], [9.624, 1.387, 12.025], [2.293, 11.546, 2.083]]}}, "structure_relaxed_by_dft": {"cubic_cell_side_angstrom": 13.769, "positions_angstrom": {"As": [[0.988, 12.767, 3.465], [7.97, 7.669, 0.818], [5.513, 2.227, 4.312], [5.308, 3.967, 8.016], [10.177, 6.142, 8.89], [5.078, 11.733, 4.057], [7.352, 9.441, 2.544], [5.574, 0.637, 6.166], [9.529, 5.034, 12.426], [12.561, 5.404, 3.486], [13.759, 5.337, 7.272], [9.496, 4.023, 10.111], [7.484, 7.932, 10.929], [2.924, 3.976, 8.617], [0.008, 8.521, 8.747], [9.982, 5.543, 5.981], [4.14, 12.607, 9.991], [5.906, 1.612, 8.368], [3.495, 13.285, 5.247], [2.066, 1.915, 7.488], [11.892, 10.029, 9.56], [0.538, 12.267, 9.999], [8.973, 7.575, 4.911], [2.493, 11.083, 11.004], [12.875, 13.199, 1.871], [12.247, 6.55, 5.752], [9.496, 10.722, 6.271], [5.25, 12.967, 1.954], [7.049, 12.528, 5.459], [10.641, 9.389, 4.487], [11.753, 8.616, 11.624], [3.367, 1.436, 3.488], [10.621, 3.946, 4.144], [6.368, 6.309, 4.818], [13.609, 7.173, 10.848], [10.083, 9.056, 8.037], [8.401, 12.02, 10.446], [0.909, 12.495, 7.498], [11.883, 3.288, 10.356], [11.865, 4.25, 12.641]], "Ge": [[5.053, 5.119, 13.268], [0.497, 0.738, 0.263], [6.904, 0.799, 2.742], [11.188, 2.064, 0.06], [9.862, 7.083, 11.108], [11.477, 1.416, 7.068], [3.496, 3.125, 10.908], [3.05, 0.671, 11.287], [9.374, 6.677, 2.634], [2.33, 9.639, 8.984], [12.469, 5.49, 9.393], [1.994, 3.99, 0.339], [2.8, 7.486, 0.699], [3.061, 11.223, 7.153], [11.327, 12.258, 6.591], [4.658, 6.028, 2.822], [6.109, 12.156, 11.43], [0.664, 10.174, 1.409], [5.052, 4.41, 5.629], [8.078, 0.571, 13.357], [13.529, 2.895, 6.965], [8.408, 1.392, 8.988], [0.654, 10.614, 4.631], [5.478, 8.01, 8.134], [8.14, 9.774, 9.468], [6.857, 11.347, 0.971], [2.206, 2.783, 5.159]], "S": [[9.445, 2.306, 7.035], [4.089, 8.263, 2.324], [6.085, 0.437, 12.384], [2.465, 9.745, 5.456], [7.826, 12.887, 8.454], [11.52, 6.825, 2.049], [2.568, 0.105, 13.435], [8.778, 12.334, 0.308], [1.387, 8.927, 13.512], [13.21, 10.856, 6.664], [5.566, 4.097, 11.361], [12.771, 11.374, 0.55], [3.886, 6.88, 12.609], [11.75, 0.132, 5.171], [9.551, 10.09, 2.596], [0.606, 2.674, 1.451], [13.75, 9.017, 3.203], [11.421, 13.429, 8.506], [5.739, 10.524, 12.971], [3.579, 7.744, 9.284], [0.021, 2.721, 4.699], [2.917, 4.919, 5.109], [6.595, 5.793, 1.093], [1.094, 0.695, 10.175], [9.004, 4.468, 2.726], [7.017, 6.668, 9.062], [1.667, 4.062, 11.897], [1.485, 5.847, 1.472], [6.271, 10.101, 8.2], [8.413, 13.652, 4.105], [4.137, 3.433, 0.696], [12.732, 0.854, 12.494], [7.789, 2.098, 1.208], [4.965, 7.664, 5.951], [9.618, 1.463, 12.114], [2.28, 11.558, 2.078]]}}, "run_times": ["melt and quench on a learned NEP in LAMMPS, and an anneal on PET-MAD-S 1.6, 6 runs (97 to 103 atoms): 1,033 to 1,177 s each on 4 vCPUs (AMD EPYC, Intel Xeon).", "r²SCAN+rVV10 relaxation in VASP, 6 runs (97 to 103 atoms): 274 to 650 s each on 16 vCPUs (AMD EPYC).", "r²SCAN response to a field in VASP, 4 runs (97 to 103 atoms): 1,177 to 3,055 s each on 16 vCPUs (AMD EPYC, Intel Xeon).", "r²SCAN+rVV10 force constants in VASP, 4 runs (97 to 103 atoms): 517 to 729 s each on 16 vCPUs (AMD EPYC).", "r²SCAN+rVV10 elastic constants in VASP, 6 runs (97 to 103 atoms): 800 to 1,132 s each on 16 vCPUs (AMD EPYC, Intel Xeon).", "HSE06 levels in VASP, 4 runs (97 to 103 atoms): 124 to 199 s each on 16 vCPUs (AMD EPYC, Intel Xeon).", "r²SCAN optical spectrum in VASP, 4 runs (97 to 103 atoms): 320 to 938 s each on 16 vCPUs (AMD EPYC, Intel Xeon)."]}